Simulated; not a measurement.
{"formula": "AgAu2Sn8", "space_group": "C2/m", "property": "plasma frequency and Fermi velocity", "method": {"name": "r²SCAN", "program": "The DFT code and BoltzTraP2 26.3.1", "known_error": "In our tests on 28 metals, its plasma frequencies missed the measured ones by 13% in the median and were mostly too high, most of all in the magnets Fe and FeSn, at 1.7 and 2.6 times the measured."}, "notes": ["BoltzTraP2 interpolated the bands from 4606 irreducible k-points. The sums over the Fermi surface are at 300 K, without spin–orbit coupling. The plasma frequency is Drude's, unscreened. All electrons are taken to have one mean free path λ, which isn't calculated. Correlations that make electrons heavier are left out.", "The remaining notes are on the crystal's structure and ground state.", "r²SCAN puts grey tin, the reference for Sn, about 0.1 eV per atom too far below white tin, the metal (against the real difference in Mehl et al., arXiv:2010.07168). So a metal's formation energy can be about 0.1 eV too high for each Sn atom, as our fit to measured intermetallics also finds, with a wide scatter. That changes its energy above the hull only where elemental Sn is a competing phase."], "values": {"plasma_frequency_eV": 5.78, "rms_fermi_velocity_1e5_m_per_s": 8.81, "resistivity_times_mean_free_path_1e-16_ohm_m2": 13.9, "lowest_plasma_frequency_eV": 5.01, "highest_plasma_frequency_eV": 6.39, "resistivity_times_mean_free_path_along_best_axis_1e-16_ohm_m2": 11.9, "resistivity_times_mean_free_path_along_worst_axis_1e-16_ohm_m2": 17.1}, "structure": {"cell": {"a": 19.546, "b": 4.213, "c": 6.748, "beta": 97.66}, "sites": [["Ag", "2a", 0, 0, 0], ["Au", "4i", 0.3274, 0, 0.3366], ["Sn", "4i", 0.0918, 0, 0.4219], ["Sn", "4i", 0.1472, 0, 0.9749], ["Sn", "4i", 0.2757, 0, 0.7104], ["Sn", "4i", 0.467, 0, 0.2663]], "relaxed_in": "r²SCAN", "starting_structure": "a calculated one from the Alexandria database"}, "ground_state": {"method": "r²SCAN", "program": "dft", "energy_above_hull_meV_per_atom": 135, "magnetic_order": "none"}, "notes_on_the_results": {"notes": ["The plasma frequency is 6.39 eV along b, 5.86 at 27° from the normal to the ab plane and 5.01 at 9° from [10−1], with a root mean square of 5.78. On their own k-mesh, these sums have 0.41 states per eV and atom at the Fermi level.", "The resistivity times λ is 11.9 × 10⁻¹⁶ Ω m² along b, 13.7 at 26° from the normal to the ab plane and 17.1 at 8° from [10−1], with a harmonic mean of 13.9."]}, "run_times": {"this_property": ["r²SCAN single point with band energies, 13 runs (11 atoms, 200 k-points): from 14 s (bands at 82 k-points) to 63 s (bands at 1,151 k-points) on 16 vCPUs, summing to 7.7 min.", "BoltzTraP2, band interpolation and Boltzmann transport, 4 runs (11 atoms, 8 bands): from 9 s (238 irreducible k-points) to 18 s (1,785 irreducible k-points) on 4 vCPUs (AMD EPYC), summing to 47 s.", "BoltzTraP2, band interpolation and Boltzmann transport (11 atoms, 8 bands, 4,606 irreducible k-points): 59 s on 32 vCPUs (Intel Xeon).", "Together these used 2.6 vCPU-hours."]}}